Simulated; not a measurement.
{"formula": "MnCO3", "space_group": "P2/c", "property": "altermagnetism and spin splitting", "method": {"name": "r²SCAN+U (U = 1.7 eV on Mn)", "program": "dft", "known_error": "Its classing of a given order agreed with a second analysis for all 137 antiferromagnets in our tests, so it is as sure as the calculated order and structure."}, "notes": ["The remaining notes are on the crystal's structure and ground state.", "A real form can lie above another if it is made at high pressure or temperature. DFT can also misrank two forms, as r²SCAN puts rutile above anatase, and hcp Co above bcc.", "In our tests on oxides of divalent Mn or Ni, the gap in r²SCAN with a U was mostly too narrow, by up to 1.8 eV.", "r²SCAN+U can choose the wrong magnetic order, or give one to a crystal that really has none."], "structure": {"cell": {"a": 3.81, "b": 4.796, "c": 6.105, "beta": 106.09}, "sites": [["Mn", "2e", 0, 0.1864, 0.25], ["C", "2f", 0.5, 0.6859, 0.25], ["O", "2f", 0.5, 0.4174, 0.25], ["O", "4g", 0.2365, 0.1789, 0.6158]], "relaxed_in": "r²SCAN+U (U = 1.7 eV on Mn)", "starting_structure": "a calculated one from the Materials Project"}, "values": {"is_altermagnet": false, "largest_spin_moment_within_a_sphere_μB": 4.28}, "measured": ["Measured on MnCO3 (calcite, R-3c): ordered moment 5 μB (for Mn)."], "ground_state": {"method": "r²SCAN+U", "program": "dft", "energy_above_hull_meV_per_atom": 35, "magnetic_order": "antiferromagnetic"}, "notes_on_the_results": {"notes": ["In the calculated order, spins are parallel out to 3.54 Å, and opposed in all of the Mn–Mn pairs at 3.81 Å and in none at 4.29 Å. The real crystal's pattern can be another.", "It isn't an altermagnet, since a translation takes one spin's atoms to the other's, which makes the two spins' bands the same at every k-point. None of the orders that were searched is one.", "The remaining notes are on the crystal's structure and ground state.", "The crystal's relaxation began in space group P-1 with 10 atoms in the primitive cell, and ended within 0.03 Å of the higher symmetry of space group P2/c.", "The crystal lies 35 meV per atom above another structure of this formula, a measured one (COD 2101387) in space group R-3c."]}}